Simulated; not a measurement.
{"material": "monolayer antimonene on Ru(0001)", "family": "contacts to monolayer semiconductors", "design": {"channel": "antimonene", "contact": "Ru", "face": null}, "system": "monolayer antimonene on Ru(0001)", "channel": "antimonene", "contact": "Ru", "contact_structure": "hcp", "contact_face": "(0001)", "method": "One unstrained sheet on a slab of the contact, relaxed in r²SCAN+rVV10 by our DFT code, with 0.1 eV of Gaussian smearing, from a structure that the learned potential PET-MAD had chosen and relaxed. The free sheet's HSE06 band edges, with spin–orbit shifts from r²SCAN in VASP, are placed by the electrostatic potential at the sheet's innermost atoms. The values are the cells' weighted mean.", "check_against_measurements": {"summary": "Against published spectra of 18 monolayers on clean conductors (such as those of Bruix et al.), hole barriers were 0.20 eV off (root mean square, and 0.64 at worst), and the change from one channel to another 0.13 eV off, while three monolayer transistors' electron barriers (Xing et al. and Liu et al.) were 0.16 to 0.63 eV under the calculated ones. The change from one contact to another is much less sure: in those spectra it was 0.23 eV off, no better than predicting no change (0.20), and in devices, mostly of thicker flakes that were calculated as one sheet, it was 0.34 eV off against 0.42, a gain that rests on one laboratory's series, with only 5 of 14 large calculated changes measured at half their size or more. One more measured contact gave no result, as its relaxation didn't settle. A later comparison, with one spectrum each of MoSSe, WSSe, PtTe₂, phosphorene, arsenene and PbI₂ (such as that of Sakano et al.), was worse: their hole barriers were 0.38 eV off (0.73 for phosphorene), and a change of channel 0.41 eV, against 0.73 for predicting none. Beyond those, only the dichalcogenides of Mo and W, PtSe₂, InSe and GaSe were compared. The other properties, the metallic compounds and most of the other contacts weren't.", "properties": {"electron barrier": {"bar": "missed, with an error of 0.23 eV in a change of contact in spectra, against 0.20 for predicting no change, though it met the bar in devices and, over all the spectra, for a change of channel", "least_change_taken_as_resolved": "0.45 eV"}, "hole barrier": {"bar": "missed, with an error of 0.23 eV in a change of contact in spectra, against 0.20 for predicting no change, though it met the bar in devices and, over all the spectra, for a change of channel", "least_change_taken_as_resolved": "0.45 eV"}}, "failed": {"a barrier's change between two contacts, against spectra": "an error in a change of 0.23 eV, against a bar of 0.40 and 0.20 for predicting no change, though it beat that against devices"}}, "limits": "This is an ideal, clean and static contact to an undoped sheet, unlike a metal that is evaporated straight onto one. The free sheet's edges are moved rigidly, which leaves out the contact's screening of the gap and the mixing of their states. Barriers read from transistors can be far lower. Only pure Fe, Co and Ni have spin, and no charge density wave is looked for, though a contact's free top layer can relax into one. The sheet can shift one thin slab's work function by up to about 0.3 eV.", "caution": "Some of these results are doubtful; see the notes after them.", "definitions": "The electron barrier is the sheet's conduction edge less the Fermi level, and the hole barrier the Fermi level less its valence edge. The spacing is between the two facing planes of atoms. The work of separation parts the two without letting either relax.", "free_sheet": {"structure": "buckled honeycomb", "lattice_A": [4.071, 4.071], "ionisation_energy_eV": 4.9, "electron_affinity_eV": 3.431}, "values": {"electron_barrier_eV": 0.895, "hole_barrier_eV": 0.575, "work_function_of_slab_underside_eV": 5.119, "vacuum_level_change_on_adding_sheet_eV": -0.69, "rigid_work_of_separation_J_per_m2": 1.896, "spacing_between_outer_planes_A": 2.408}, "cells": [{"contact_thickness": "5 planes", "contact_strains": [0.0064, 0.0064], "area_A2": 57.4, "weight": 0.5, "values": {"electron_barrier_eV": 0.905, "hole_barrier_eV": 0.564, "work_function_of_slab_underside_eV": 5.086, "vacuum_level_change_on_adding_sheet_eV": -0.651, "rigid_work_of_separation_J_per_m2": 1.899, "spacing_between_outer_planes_A": 2.404}, "largest_force_eV_per_A": 0.008, "structure_from_learned_potential": {"cell_A": [[8.141, 0.0, 0.0], [-4.071, 7.051, 0.0], [0.0, 0.0, 26.535]], "symbols": ["Sb", "Sb", "Sb", "Sb", "Sb", "Sb", "Sb", "Sb", "Ru", "Ru", "Ru", "Ru", "Ru", "Ru", "Ru", "Ru", "Ru", "Ru", "Ru", "Ru", "Ru", "Ru", "Ru", "Ru", "Ru", "Ru", "Ru", "Ru", "Ru", "Ru", "Ru", "Ru", "Ru", "Ru", "Ru", "Ru", "Ru", "Ru", "Ru", "Ru", "Ru", "Ru", "Ru", "Ru", "Ru", "Ru", "Ru", "Ru", "Ru", "Ru", "Ru", "Ru", "Ru"], "positions_A": [[0.011, 0.006, 17.989], [2.11, 1.209, 19.522], [-1.988, 3.545, 17.753], [0.039, 4.719, 19.45], [4.1, 0.015, 17.753], [6.069, 1.234, 19.535], [2.069, 3.531, 17.752], [4.109, 4.634, 19.53], [5.431, -0.005, 15.408], [4.073, 2.35, 15.411], [2.716, -0.004, 15.413], [2.714, 4.702, 15.409], [1.356, 2.35, 15.413], [0.003, -0.001, 15.411], [0.003, 4.699, 15.404], [6.79, 2.349, 15.411], [5.433, 4.703, 15.412], [0.0, 6.267, 13.348], [2.714, 1.567, 13.348], [-2.714, 6.267, 13.348], [1.357, 3.917, 13.348], [0.0, 1.567, 13.348], [2.714, 6.267, 13.348], [-1.357, 3.917, 13.348], [5.428, 1.567, 13.348], [4.071, 3.917, 13.348], [5.428, 0.0, 11.203], [4.071, 2.35, 11.203], [2.714, 0.0, 11.203], [2.714, 4.7, 11.203], [1.357, 2.35, 11.203], [0.0, 0.0, 11.203], [0.0, 4.7, 11.203], [6.784, 2.35, 11.203], [5.428, 4.7, 11.203], [0.0, 6.267, 9.051], [2.714, 1.567, 9.051], [-2.714, 6.267, 9.051], [1.357, 3.917, 9.051], [0.0, 1.567, 9.051], [2.714, 6.267, 9.051], [-1.357, 3.917, 9.051], [5.428, 1.567, 9.051], [4.071, 3.917, 9.051], [5.428, 0.0, 7.0], [4.071, 2.35, 7.0], [2.714, 0.0, 7.0], [2.714, 4.7, 7.0], [1.357, 2.35, 7.0], [0.0, 0.0, 7.0], [0.0, 4.7, 7.0], [6.784, 2.35, 7.0], [5.428, 4.7, 7.0]]}, "structure_after_dft": {"cell_A": [[8.141, 0.0, 0.0], [-4.071, 7.051, 0.0], [0.0, 0.0, 26.535]], "symbols": ["Sb", "Sb", "Sb", "Sb", "Sb", "Sb", "Sb", "Sb", "Ru", "Ru", "Ru", "Ru", "Ru", "Ru", "Ru", "Ru", "Ru", "Ru", "Ru", "Ru", "Ru", "Ru", "Ru", "Ru", "Ru", "Ru", "Ru", "Ru", "Ru", "Ru", "Ru", "Ru", "Ru", "Ru", "Ru", "Ru", "Ru", "Ru", "Ru", "Ru", "Ru", "Ru", "Ru", "Ru", "Ru", "Ru", "Ru", "Ru", "Ru", "Ru", "Ru", "Ru", "Ru"], "positions_A": [[0.011, 0.004, 17.963], [2.078, 1.194, 19.499], [-2.023, 3.53, 17.738], [0.019, 4.706, 19.411], [4.085, 0.015, 17.738], [6.09, 1.202, 19.502], [2.06, 3.523, 17.738], [4.09, 4.67, 19.501], [5.431, -0.016, 15.386], [4.071, 2.35, 15.405], [2.711, -0.016, 15.388], [2.702, 4.711, 15.386], [1.342, 2.356, 15.388], [0.001, 0.0, 15.383], [-0.0, 4.7, 15.4], [6.8, 2.356, 15.387], [5.44, 4.71, 15.387], [0.0, 6.267, 13.336], [2.714, 1.567, 13.336], [-2.714, 6.267, 13.336], [1.357, 3.917, 13.336], [0.0, 1.567, 13.336], [2.714, 6.267, 13.336], [-1.357, 3.917, 13.336], [5.428, 1.567, 13.336], [4.071, 3.917, 13.336], [5.428, 0.0, 11.202], [4.071, 2.35, 11.202], [2.714, 0.0, 11.202], [2.714, 4.7, 11.202], [1.357, 2.35, 11.202], [0.0, 0.0, 11.202], [0.0, 4.7, 11.202], [6.784, 2.35, 11.202], [5.428, 4.7, 11.202], [0.0, 6.267, 9.06], [2.714, 1.567, 9.06], [-2.714, 6.267, 9.06], [1.357, 3.917, 9.06], [0.0, 1.567, 9.06], [2.714, 6.267, 9.06], [-1.357, 3.917, 9.06], [5.428, 1.567, 9.06], [4.071, 3.917, 9.06], [5.428, 0.0, 7.022], [4.071, 2.35, 7.022], [2.714, 0.0, 7.022], [2.714, 4.7, 7.022], [1.357, 2.35, 7.022], [0.0, 0.0, 7.022], [0.0, 4.7, 7.022], [6.784, 2.35, 7.022], [5.428, 4.7, 7.022]]}}, {"contact_thickness": "6 planes", "contact_strains": [0.0064, 0.0064], "area_A2": 57.4, "weight": 0.5, "values": {"electron_barrier_eV": 0.884, "hole_barrier_eV": 0.585, "work_function_of_slab_underside_eV": 5.152, "vacuum_level_change_on_adding_sheet_eV": -0.73, "rigid_work_of_separation_J_per_m2": 1.893, "spacing_between_outer_planes_A": 2.411}, "largest_force_eV_per_A": 0.012, "structure_from_learned_potential": {"cell_A": [[8.141, 0.0, 0.0], [-4.071, 7.051, 0.0], [0.0, 0.0, 28.665]], "symbols": ["Sb", "Sb", "Sb", "Sb", "Sb", "Sb", "Sb", "Sb", "Ru", "Ru", "Ru", "Ru", "Ru", "Ru", "Ru", "Ru", "Ru", "Ru", "Ru", "Ru", "Ru", "Ru", "Ru", "Ru", "Ru", "Ru", "Ru", "Ru", "Ru", "Ru", "Ru", "Ru", "Ru", "Ru", "Ru", "Ru", "Ru", "Ru", "Ru", "Ru", "Ru", "Ru", "Ru", "Ru", "Ru", "Ru", "Ru", "Ru", "Ru", "Ru", "Ru", "Ru", "Ru", "Ru", "Ru", "Ru", "Ru", "Ru", "Ru", "Ru", "Ru", "Ru"], "positions_A": [[0.013, 0.006, 20.117], [2.11, 1.206, 21.654], [-1.982, 3.547, 19.885], [0.046, 4.719, 21.581], [4.102, 0.015, 19.884], [6.073, 1.234, 21.666], [2.075, 3.529, 19.884], [4.113, 4.636, 21.66], [5.432, -0.005, 17.539], [4.073, 2.35, 17.542], [2.716, -0.004, 17.544], [2.714, 4.702, 17.54], [1.356, 2.35, 17.544], [0.004, -0.001, 17.541], [0.003, 4.699, 17.535], [6.791, 2.349, 17.543], [5.433, 4.702, 17.543], [0.0, 6.267, 15.48], [2.714, 1.567, 15.48], [-2.714, 6.267, 15.48], [1.357, 3.917, 15.48], [0.0, 1.567, 15.48], [2.714, 6.267, 15.48], [-1.357, 3.917, 15.48], [5.428, 1.567, 15.48], [4.071, 3.917, 15.48], [5.428, 0.0, 13.327], [4.071, 2.35, 13.327], [2.714, 0.0, 13.327], [2.714, 4.7, 13.327], [1.357, 2.35, 13.327], [0.0, 0.0, 13.327], [0.0, 4.7, 13.327], [6.784, 2.35, 13.327], [5.428, 4.7, 13.327], [0.0, 6.267, 11.208], [2.714, 1.567, 11.208], [-2.714, 6.267, 11.208], [1.357, 3.917, 11.208], [0.0, 1.567, 11.208], [2.714, 6.267, 11.208], [-1.357, 3.917, 11.208], [5.428, 1.567, 11.208], [4.071, 3.917, 11.208], [5.428, 0.0, 9.05], [4.071, 2.35, 9.05], [2.714, 0.0, 9.05], [2.714, 4.7, 9.05], [1.357, 2.35, 9.05], [0.0, 0.0, 9.05], [0.0, 4.7, 9.05], [6.784, 2.35, 9.05], [5.428, 4.7, 9.05], [0.0, 6.267, 7.0], [2.714, 1.567, 7.0], [-2.714, 6.267, 7.0], [1.357, 3.917, 7.0], [0.0, 1.567, 7.0], [2.714, 6.267, 7.0], [-1.357, 3.917, 7.0], [5.428, 1.567, 7.0], [4.071, 3.917, 7.0]]}, "structure_after_dft": {"cell_A": [[8.141, 0.0, 0.0], [-4.071, 7.051, 0.0], [0.0, 0.0, 28.665]], "symbols": ["Sb", "Sb", "Sb", "Sb", "Sb", "Sb", "Sb", "Sb", "Ru", "Ru", "Ru", "Ru", "Ru", "Ru", "Ru", "Ru", "Ru", "Ru", "Ru", "Ru", "Ru", "Ru", "Ru", "Ru", "Ru", "Ru", "Ru", "Ru", "Ru", "Ru", "Ru", "Ru", "Ru", "Ru", "Ru", "Ru", "Ru", "Ru", "Ru", "Ru", "Ru", "Ru", "Ru", "Ru", "Ru", "Ru", "Ru", "Ru", "Ru", "Ru", "Ru", "Ru", "Ru", "Ru", "Ru", "Ru", "Ru", "Ru", "Ru", "Ru", "Ru", "Ru"], "positions_A": [[0.01, 0.002, 20.091], [2.076, 1.193, 21.626], [-2.035, 3.522, 19.859], [0.016, 4.704, 21.514], [4.082, 0.022, 19.858], [6.088, 1.199, 21.628], [2.065, 3.517, 19.858], [4.086, 4.668, 21.627], [5.43, -0.015, 17.502], [4.07, 2.35, 17.518], [2.712, -0.015, 17.504], [2.702, 4.71, 17.503], [1.343, 2.356, 17.504], [0.001, 0.0, 17.503], [-0.001, 4.7, 17.51], [6.799, 2.357, 17.503], [5.44, 4.709, 17.503], [0.0, 6.267, 15.458], [2.714, 1.567, 15.458], [-2.714, 6.267, 15.458], [1.357, 3.917, 15.458], [0.0, 1.567, 15.458], [2.714, 6.267, 15.458], [-1.357, 3.917, 15.458], [5.428, 1.567, 15.458], [4.071, 3.917, 15.458], [5.428, 0.0, 13.344], [4.071, 2.35, 13.344], [2.714, 0.0, 13.344], [2.714, 4.7, 13.344], [1.357, 2.35, 13.344], [0.0, 0.0, 13.344], [0.0, 4.7, 13.344], [6.784, 2.35, 13.344], [5.428, 4.7, 13.344], [0.0, 6.267, 11.191], [2.714, 1.567, 11.191], [-2.714, 6.267, 11.191], [1.357, 3.917, 11.191], [0.0, 1.567, 11.191], [2.714, 6.267, 11.191], [-1.357, 3.917, 11.191], [5.428, 1.567, 11.191], [4.071, 3.917, 11.191], [5.428, 0.0, 9.074], [4.071, 2.35, 9.074], [2.714, 0.0, 9.074], [2.714, 4.7, 9.074], [1.357, 2.35, 9.074], [0.0, 0.0, 9.074], [0.0, 4.7, 9.074], [6.784, 2.35, 9.074], [5.428, 4.7, 9.074], [0.0, 6.267, 7.038], [2.714, 1.567, 7.038], [-2.714, 6.267, 7.038], [1.357, 3.917, 7.038], [0.0, 1.567, 7.038], [2.714, 6.267, 7.038], [-1.357, 3.917, 7.038], [5.428, 1.567, 7.038], [4.071, 3.917, 7.038]]}}], "notes_on_the_results": {"notes": ["the sheet is chemically bound, by over 1 J/m², so mixed states may lie in its gap, and the barriers only say where the free sheet's edges would lie"]}, "run_times": ["starting structure from the learned potential PET-MAD, 2 runs (53 to 62 atoms): 43 to 49 s each on 16 vCPUs (AMD EPYC).", "r²SCAN+rVV10 relaxation in our DFT code, 2 runs (53 to 62 atoms): 284 to 382 s each on 16 vCPUs (AMD EPYC).", "r²SCAN+rVV10 single point in our DFT code, 2 runs (53 to 62 atoms): 135 to 240 s each on 16 vCPUs (AMD EPYC).", "r²SCAN+rVV10 single points on the whole and its two parts in our DFT code (53 atoms): 354 s on 16 vCPUs (Intel Xeon).", "r²SCAN+rVV10 single points on the whole and its two parts in our DFT code (62 atoms): 85 s on 16 vCPUs (AMD EPYC)."]}